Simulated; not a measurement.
{"formula": "La4GeAs2S", "space_group": "P2/m", "property": "electric field gradients and quadrupole couplings", "method": {"name": "r²SCAN+rVV10", "program": "dft", "known_error": "In our tests on 74 crystals, 83 quadrupole couplings of various elements lay typically 10% from the measured ones, and within 25% four times in five, though small ones can be far off."}, "notes": ["The gradients are for atoms at rest. Vzz is the tensor's principal value of largest size. A coupling is the size of eQVzz/h, for the isotope's tabulated quadrupole moment Q (Stone, IAEA, INDC(NDS)-0833, 2021). A site's number counts its element's sites in the structure's order."], "caution": "Some of these results are doubtful; see the notes after them.", "structure": {"cell": {"a": 7.498, "b": 4.328, "c": 7.513, "beta": 109.38}, "sites": [["La", "2m", 0.248, 0, 0.7499], ["La", "2n", 0.2506, 0.5, 0.2495], ["Ge", "1a", 0, 0, 0], ["As", "1f", 0, 0.5, 0.5], ["As", "1g", 0.5, 0, 0.5], ["S", "1e", 0.5, 0.5, 0]], "relaxed_in": "r²SCAN+rVV10", "starting_structure": "a calculated one from the Alexandria database"}, "values": {"sites": {"La1": {"Vzz_1e21_V_per_m2": -6.27, "asymmetry": 0.07, "isotope": "139La", "quadrupole_coupling_size_MHz": 31.2, "highest_NQR_line_MHz": 6.69}, "La2": {"Vzz_1e21_V_per_m2": 5.16, "asymmetry": 0.08, "isotope": "139La", "quadrupole_coupling_size_MHz": 25.7, "highest_NQR_line_MHz": 5.5}, "Ge": {"Vzz_1e21_V_per_m2": -1.57, "asymmetry": 0.96, "isotope": "73Ge", "quadrupole_coupling_size_MHz": 7.46, "highest_NQR_line_MHz": 1.14}, "As1": {"Vzz_1e21_V_per_m2": 1.11, "asymmetry": 0.46, "Vzz_axis": "at 47° to its shortest bond (to La)", "isotope": "75As", "quadrupole_coupling_size_MHz": 8.31, "highest_NQR_line_MHz": 4.3}, "As2": {"Vzz_1e21_V_per_m2": -1.24, "asymmetry": 0.85, "Vzz_axis": "at 53° to its shortest bond (to La)", "isotope": "75As", "quadrupole_coupling_size_MHz": 9.32, "highest_NQR_line_MHz": 5.19}, "S": {"Vzz_1e21_V_per_m2": -0.94, "asymmetry": 0.59, "isotope": "33S", "quadrupole_coupling_size_MHz": 1.57, "highest_NQR_line_MHz": 0.831}}}, "ground_state": {"method": "r²SCAN+rVV10", "program": "dft", "energy_above_hull_meV_per_atom": 20, "magnetic_order": "none"}, "notes_on_the_results": {"notes": ["By Löwdin's projections, As1's p orbital along the axis of Vzz holds 1.32 electrons, and the two across it 1.32 each on average; As2's p orbital along the axis of Vzz holds 1.31 electrons, and the two across it 1.31 each on average. These counts move charge from anions to cations, so they compare only between sites with like neighbours, and to about 0.03 electron. In our tests an imbalance of under 0.2 electron followed the gradient poorly.", "At La1, La2, Ge and S, a coarser mesh of k-points may change the gradient by up to a quarter, or by 0.04 × 10²¹ V/m² where it is small.", "Where the asymmetry is near 1, Vzz's sign and axis say little."]}, "run_times": {"this_property": ["r²SCAN+rVV10 single point with electric field gradients, 2 runs (8 atoms): 23 s (864 k-points) and 33 s (1,760 k-points) on 16 vCPUs (AMD EPYC).", "r²SCAN+rVV10 single point (8 atoms, 384 k-points): 20 s on 16 vCPUs (AMD EPYC).", "Together these used 20 vCPU-minutes."]}}